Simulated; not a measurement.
{"formula": "NaHoGeO4", "space_group": "Pnma", "property": "surface energy and band edges", "of": {"face": "(0 1 0)", "termination": "half a plane of Na, with O at 0.27 Å beneath it as cut"}, "method": {"name": "r²SCAN on a slab, with HSE06 for the band edges that are marked so", "program": "our DFT code", "known_error": "In our tests on ten faces, ionisation energies were on average 0.4 eV off in HSE06 and 0.8 in r²SCAN, and up to 1.1 and 1.7 too low (MgO), and seven faces' affinities 0.3 and 0.4 eV off on average, and up to 0.9 and 1.2; the surface energy is untested."}, "notes": ["The band edges are the crystal's own, and leave out the face's states in the gap.", "The cut leaves half of one plane on each side, and a face that ends in a whole plane can have very different values.", "The cut breaks 10.1 Na–O (2.36 to 2.51 Å) and 6.7 Ho–O (2.25 Å) bonds per nm², for the two new faces together.", "The band edges leave out the 4f levels of Ho, which may really lie in the gap and set the ionisation energy or the affinity.", "The slab is bare and stoichiometric. A learned potential (PET-OMat) chose its cut and starting positions, from which r²SCAN relaxed it, with its middle held. A reconstruction may have been missed.", "The remaining notes are on the crystal's structure and ground state.", "Ho is calculated as trivalent, with its 4f electrons held in the core, so their moment and levels are left out. Its PAW file is pslibrary's, regenerated with an added f projector that was set by agreement with VASP.", "The gap in r²SCAN is usually too narrow, but the 4f levels that are left out, above all Pr's and Tb's, can really lie inside a wide gap, and make the real one narrower still."], "values": {"surface_energy_J_per_m2": 0.99, "ionisation_energy_eV": 6.52, "electron_affinity_eV": 2.14, "ionisation_energy_hse06_eV": 7.33, "electron_affinity_hse06_eV": 1.82, "gap_at_face_eV": 3.83, "filled_surface_states_above_valence_top_eV": 0.55, "tensile_surface_stress_averaged_over_directions_N_per_m": 0.3, "outer_atoms_move_out_from_slab_middle_A": {"Na": 0.11}}, "structure": {"cell": {"a": 11.363, "b": 6.406, "c": 5.252}, "sites": [["Na", "4a", 0, 0, 0], ["Ho", "4c", 0.2229, 0.25, 0.4959], ["Ge", "4c", 0.403, 0.25, 0.0552], ["O", "4c", 0.046, 0.25, 0.3247], ["O", "4c", 0.3897, 0.25, 0.7276], ["O", "8d", 0.1738, 0.5416, 0.7089]], "relaxed_in": "r²SCAN", "starting_structure": "a measured one from the Crystallography Open Database", "slab": {"atoms": 84, "thickness_A": 19.2, "surface_cell": {"a": 5.25, "b": 11.36, "gamma": 90.0}}}, "ground_state": {"method": "r²SCAN", "program": "our DFT code", "energy_above_hull_meV_per_atom": 0, "magnetic_order_without_4f_moments": "none"}, "run_times": {"this_property": ["The learned potential PET-OMat, first guess at the structure, which DFT may not use (28 atoms): 7 s on 4 vCPUs (Intel Xeon).", "The learned potential PET-OMat, screening and relaxations of candidate slabs, 3 runs (at most 128 atoms): from 3.8 min (1 face) to 14 min (14 faces) on 16 vCPUs, summing to 25 min.", "Our DFT code, r²SCAN relaxation in a fixed cell (56 atoms, 8 k-points, cell with vacuum, 5 steps): 5.3 min on 4 vCPUs (AMD EPYC 7R43).", "Our DFT code, r²SCAN relaxation in a fixed cell, 5 runs (cell with vacuum): from 84 s (56 atoms, 8 k-points, 7 steps) to 3.8 min (140 atoms, 6 k-points, 6 steps) on 16 vCPUs (Intel Xeon), summing to 11 min.", "Our DFT code, r²SCAN single point, 5 runs: from 24 s (28 atoms, 32 k-points) to 59 s (56 atoms, 8 k-points, cell with vacuum) on 4 vCPUs (Intel Xeon), summing to 3.2 min.", "Our DFT code, r²SCAN single point, 7 runs (cell with vacuum): from 10 s (56 atoms, 6 k-points) to 2.0 min (140 atoms, 8 k-points) on 16 vCPUs, summing to 5.3 min.", "Our DFT code, r²SCAN single point with band energies, 3 runs (8 k-points, cell with vacuum): from 63 s (84 atoms, bands at 18 k-points) to 4.7 min (140 atoms, bands at 14 k-points) on 16 vCPUs, summing to 8.5 min.", "Our DFT code, r²SCAN single point with band energies, 2 runs (28 atoms, bands at 1 k-point): 19 s (18 k-points) and 20 s (16 k-points) on 4 vCPUs (Intel Xeon).", "Our DFT code, HSE06 single point, 3 runs: from 67 s (28 atoms, 18 k-points) to 25 min (56 atoms, 6 k-points, cell with vacuum) on 16 vCPUs (Intel Xeon), summing to 44 min.", "Our DFT code, HSE06 single point (84 atoms, 2 k-points, cell with vacuum): 23 min on 32 vCPUs (Intel Xeon).", "Together these used 38 vCPU-hours.", "These runs were for 3 cuts of its faces together."]}}